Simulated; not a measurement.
{"formula": "Na2SrU2O7", "space_group": "I4/mmm", "property": "altermagnetism and spin splitting", "method": {"name": "r²SCAN+U (U = 1 eV on uranium)", "program": "dft", "known_error": "Its classing of a given order agreed with a second analysis for all 137 antiferromagnets in our tests, so it is as sure as the calculated order and structure."}, "notes": ["The values leave out spin–orbit coupling.", "The remaining notes are on the crystal's structure and ground state.", "The moments on uranium are the spins alone, without the orbital moment, which opposes the spin and is usually as large or larger. The real moments on uranium, and their order, may be quite different, or they may vanish.", "In our tests on UO₂, CeO₂ and CeF₃, the gap in r²SCAN+U was about 1 to 3 eV too narrow (against the measured gaps in Chen and Kaltsoyannis, J. Phys. Chem. C 126, 11426, 2022; Lukens et al., Chemical Science, 2023; and Itoh et al., Journal of Luminescence, 2009).", "With spin–orbit coupling a gap in r²SCAN+U is usually too narrow, so it needn't be nearer the real one than the gap without.", "r²SCAN+U can choose the wrong magnetic order, or give one to a crystal that really has none."], "values": {"is_altermagnet": false, "largest_spin_moment_within_a_sphere_μB": 0.87}, "structure": {"cell": {"a": 4.328, "c": 20.115}, "sites": [["Na", "4d", 0, 0.5, 0.25], ["Sr", "2a", 0, 0, 0], ["U", "4e", 0, 0, 0.3935], ["O", "2b", 0, 0, 0.5], ["O", "4e", 0, 0, 0.2924], ["O", "8g", 0, 0.5, 0.0923]], "relaxed_in": "r²SCAN+U (U = 1 eV on uranium)", "starting_structure": "a calculated one from the Alexandria database"}, "ground_state": {"method": "r²SCAN+U", "program": "dft", "energy_above_hull_meV_per_atom": 31, "magnetic_order": "antiferromagnetic"}, "notes_on_the_results": {"notes": ["In the calculated order, spins are opposed in all of the U–U pairs at 4.29 Å and in all at 4.33 Å. The real crystal's pattern can be another.", "It isn't an altermagnet, since a translation takes one spin's atoms to the other's, which makes the two spins' bands the same at every k-point. None of the orders that were searched is one."]}}